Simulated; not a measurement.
{"material": "amorphous Ta₇₅Zr₂₅ oxide", "family": "optical oxide films and glasses", "design": {"base": "Ta", "second": "Zr", "second_percent": 25, "third": null, "third_percent": 0, "fourth": null, "fourth_percent": 0}, "nominal_atomic_percent": {"O": 70.37, "Ta": 22.22, "Zr": 7.41}, "method": "One cell of this glass, which learned potentials quenched from the melt and DFT then relaxed. One cell's values scatter about the glass's. Springs kept the hot anions from pairing. So fast a quench leaves more disorder than a real glass has, and the composition may really crystallise or unmix. VASP then calculated the cells in r²SCAN+rVV10 at one k-point, without spin. A cell counts as relaxed if no force is over 0.15 eV/Å. A learned potential proposes how the ions follow a strain or a field, and directions in which it slides are pinned. That can leave one cell's modulus a fifth too high. The moduli are Voigt's averages, an upper bound. Neighbours are counted within 1.32 times the cation's usual distance to its three nearest anions, and their means are over the cations. The mean bond length averages each kind of bond's median. The formation energy is from the elements' crystals and molecules, whose runs had their own cutoff and k-meshes, with no correction. The electrons' responses are plain r²SCAN's. The spectrum is of independent electrons on a finer mesh, with the empty bands raised by HSE06's shift. Tauc's line is fitted where α is 30,000 to 200,000 per cm, and no gap is given where it ends well below the cells' lowest transitions. The index is at 633 nm, from ε∞ in a finite field, with that spectrum's dispersion.", "check_against_measurements": {"summary": "Against measurements on dense films and bulk glasses of oxides and oxynitrides, this method's mean error, and its root-mean-square error in a change, were: density 1% low and 5% (45 cases); Young's modulus 18% low and 21% (29 cases); index 1% high and 3% (34 cases); dielectric constant κ 3% low and 37% (76 cases); Tauc gap 13% low and 23% (31 cases, and 1 with no value). Over amorphous materials of all sorts, they were 1% high and 2% for 50 bond lengths, and 1% high and 13% for 53 coordination numbers. No formation energy or thermal conductivity was compared.", "properties": {"density": {"bar": "met", "least_change_taken_as_resolved": "12%"}, "Young's modulus": {"bar": "missed, with an error in a change of 21% (23% among films), against a bar of 11% and 64% for predicting no change", "least_change_taken_as_resolved": "26%"}, "refractive index": {"bar": "missed, with an error in a change of 4.1% among films, against a bar of 3.5% and 19% for predicting no change", "least_change_taken_as_resolved": "7%"}, "dielectric constant κ": {"bar": "missed, with an error in a change of 37% (45% among films), against a bar of 15% and 90% for predicting no change", "least_change_taken_as_resolved": "57%"}, "Tauc gap": {"bar": "missed, with an error in a change of 23%, against a bar of 9% and 39% for predicting no change", "least_change_taken_as_resolved": "26%"}, "mean bond length": {"bar": "missed, with an error in a change of 2.7% among films, against a bar of 2% and 22% for predicting no change", "least_change_taken_as_resolved": "4%"}, "mean coordination number": {"bar": "missed, with an error in a change of 13% (15% among films), against a bar of 10% and 69% for predicting no change", "least_change_taken_as_resolved": "17%"}}}, "atoms_in_the_cell": {"O": 69, "Ta": 22, "Zr": 7}, "density_g_per_cm3": 6.882, "youngs_modulus_gpa": 73.512, "mean_coordination": 5.69, "mean_bond_length_angstrom": 1.995, "formation_energy_ev_per_atom": -3.13, "bulk_modulus_gpa": 62.131, "shear_modulus_gpa": 28.213, "failures": [], "structure_from_the_learned_potential": {"cubic_cell_side_angstrom": 11.172, "positions_angstrom": {"O": [[1.832, 2.763, 9.514], [3.935, 2.195, 6.232], [6.513, 2.281, 2.785], [0.345, 6.341, 10.802], [1.783, 7.412, 1.803], [2.772, 10.034, 2.119], [8.647, 6.621, 9.428], [3.264, 1.502, 0.879], [7.825, 10.051, 9.983], [8.551, 0.37, 7.666], [1.985, 7.049, 5.885], [3.246, 8.48, 7.397], [2.766, 4.497, 6.787], [4.338, 0.72, 3.423], [6.775, 7.784, 10.511], [2.272, 8.88, 9.803], [4.805, 9.572, 10.099], [5.912, 8.641, 1.889], [6.322, 6.968, 5.213], [4.938, 6.23, 7.377], [11.111, 4.26, 6.138], [1.493, 2.312, 4.39], [8.455, 0.145, 3.486], [10.614, 0.579, 5.845], [1.736, 8.775, 4.056], [0.094, 2.833, 0.886], [3.943, 4.279, 9.053], [8.58, 1.003, 0.321], [10.106, 5.149, 3.309], [1.033, 0.548, 11.078], [9.555, 2.444, 9.712], [2.505, 4.063, 0.723], [0.544, 9.16, 0.252], [5.091, 4.491, 4.942], [8.048, 8.457, 3.756], [5.213, 3.268, 0.232], [9.562, 6.771, 5.107], [2.199, 4.942, 4.142], [6.915, 1.709, 5.459], [0.817, 9.823, 7.71], [10.947, 9.256, 5.629], [8.584, 4.361, 0.256], [2.196, 6.469, 8.952], [0.031, 10.726, 2.901], [8.585, 9.847, 5.851], [9.465, 2.829, 4.886], [6.904, 8.354, 7.432], [6.065, 5.783, 1.048], [4.179, 7.942, 3.965], [1.31, 2.145, 7.136], [8.713, 6.946, 1.16], [4.105, 3.378, 2.607], [7.533, 5.89, 3.287], [7.972, 4.82, 6.086], [5.985, 3.616, 7.428], [6.846, 1.814, 9.136], [4.115, 5.921, 2.629], [10.511, 8.284, 2.851], [4.387, 1.899, 8.705], [5.737, 9.824, 4.897], [2.778, 10.414, 5.63], [5.823, 0.321, 0.888], [9.008, 2.697, 2.413], [3.514, 6.288, 0.039], [2.544, 0.041, 8.972], [10.405, 11.005, 9.174], [5.105, 10.773, 7.538], [6.603, 4.935, 9.701], [9.552, 8.772, 8.122]], "Ta": [[2.935, 2.895, 7.925], [7.994, 1.866, 3.857], [1.029, 9.35, 2.129], [1.822, 7.23, 10.893], [1.636, 9.016, 6.099], [0.186, 2.326, 5.659], [1.785, 2.405, 0.147], [7.049, 8.728, 5.492], [7.671, 5.989, 11.006], [3.046, 6.306, 7.398], [0.962, 10.381, 9.842], [9.168, 6.791, 3.014], [9.425, 2.722, 0.612], [8.535, 0.929, 9.532], [4.216, 4.857, 1.041], [10.044, 10.39, 7.2], [7.947, 8.316, 8.983], [3.821, 9.909, 8.585], [4.915, 1.619, 1.9], [5.578, 3.416, 9.487], [9.652, 4.911, 5.19], [6.112, 5.172, 6.259]], "Zr": [[3.785, 9.974, 3.92], [6.264, 9.659, 0.24], [5.737, 1.474, 7.012], [9.731, 9.832, 4.015], [3.315, 3.395, 4.467], [5.861, 6.977, 2.936], [2.513, 6.811, 3.643]]}}, "structure_relaxed_by_dft": {"cubic_cell_side_angstrom": 11.136, "positions_angstrom": {"O": [[1.784, 2.746, 9.465], [3.938, 2.158, 6.221], [6.47, 2.296, 2.774], [0.317, 6.252, 10.819], [1.772, 7.397, 1.798], [2.789, 9.989, 2.086], [8.633, 6.598, 9.397], [3.244, 1.484, 0.832], [7.82, 10.033, 9.951], [8.493, 0.38, 7.629], [1.981, 6.995, 5.876], [3.252, 8.408, 7.385], [2.725, 4.433, 6.749], [4.271, 0.766, 3.411], [6.757, 7.774, 10.484], [2.267, 8.853, 9.755], [4.803, 9.525, 10.094], [5.895, 8.636, 1.928], [6.293, 6.948, 5.184], [4.918, 6.198, 7.348], [11.095, 4.22, 6.117], [1.489, 2.267, 4.346], [8.396, 0.137, 3.463], [10.525, 0.541, 5.743], [1.743, 8.757, 4.044], [0.107, 2.854, 0.956], [3.895, 4.266, 8.997], [8.579, 1.002, 0.327], [10.122, 5.154, 3.285], [0.982, 0.541, 11.073], [9.547, 2.469, 9.687], [2.492, 4.063, 0.687], [0.533, 9.098, 0.223], [5.085, 4.455, 4.902], [8.042, 8.426, 3.761], [5.209, 3.257, 0.223], [9.567, 6.762, 5.111], [2.21, 4.889, 4.126], [6.893, 1.72, 5.444], [0.836, 9.833, 7.683], [10.921, 9.203, 5.629], [8.531, 4.358, 0.26], [2.129, 6.434, 8.934], [0.055, 10.722, 2.895], [8.562, 9.806, 5.847], [9.434, 2.829, 4.851], [6.882, 8.321, 7.406], [6.051, 5.772, 1.072], [4.158, 7.909, 3.954], [1.284, 2.041, 7.091], [8.678, 6.974, 1.155], [4.078, 3.382, 2.568], [7.544, 5.854, 3.297], [7.96, 4.818, 6.086], [5.964, 3.604, 7.401], [6.829, 1.825, 9.107], [4.087, 5.905, 2.622], [10.497, 8.285, 2.848], [4.381, 1.894, 8.687], [5.719, 9.833, 4.875], [2.804, 10.367, 5.637], [5.814, 0.339, 0.873], [8.95, 2.723, 2.405], [3.493, 6.298, 0.045], [2.562, 0.064, 8.978], [10.367, 11.013, 9.119], [5.108, 10.713, 7.547], [6.53, 4.987, 9.667], [9.546, 8.742, 8.094]], "Ta": [[2.898, 2.835, 7.882], [7.948, 1.868, 3.843], [1.036, 9.334, 2.105], [1.773, 7.193, 10.854], [1.651, 8.967, 6.085], [0.176, 2.292, 5.61], [1.757, 2.403, 0.141], [7.02, 8.709, 5.465], [7.641, 5.988, 10.967], [3.023, 6.24, 7.397], [0.968, 10.359, 9.8], [9.163, 6.781, 2.995], [9.41, 2.734, 0.62], [8.533, 0.939, 9.502], [4.203, 4.851, 1.032], [10.013, 10.365, 7.171], [7.933, 8.299, 8.95], [3.808, 9.844, 8.586], [4.881, 1.637, 1.869], [5.551, 3.43, 9.438], [9.638, 4.901, 5.173], [6.093, 5.152, 6.229]], "Zr": [[3.792, 9.945, 3.902], [6.272, 9.638, 0.269], [5.756, 1.44, 7.031], [9.723, 9.84, 4.02], [3.317, 3.329, 4.449], [5.839, 6.942, 2.94], [2.48, 6.765, 3.632]]}}, "run_times": ["melt and quench on the learned potential PET-MAD-S 1.6 (with VASP's single points, to correct its pressure), 6 runs (98 to 101 atoms): 5,448 to 6,716 s each on 4 vCPUs (AMD EPYC, Intel Xeon).", "r²SCAN+rVV10 relaxation in VASP, 6 runs (98 to 101 atoms): 386 to 1,982 s each on 16 vCPUs (AMD EPYC, Intel Xeon).", "r²SCAN response to a field in VASP, 4 runs (98 to 101 atoms): 2,167 to 2,618 s each on 16 vCPUs (AMD EPYC).", "r²SCAN+rVV10 force constants in VASP, 4 runs (98 to 101 atoms): 397 to 826 s each on 16 vCPUs (AMD EPYC, Intel Xeon).", "r²SCAN+rVV10 elastic constants in VASP, 6 runs (98 to 101 atoms): 994 to 1,693 s each on 16 vCPUs (AMD EPYC, Intel Xeon).", "HSE06 levels in VASP, 4 runs (98 to 101 atoms): 252 to 282 s each on 16 vCPUs (AMD EPYC).", "r²SCAN optical spectrum in VASP, 4 runs (98 to 101 atoms): 648 to 1,214 s each on 16 vCPUs (AMD EPYC, Intel Xeon).", "r²SCAN response to a field in VASP (again, by damped steps, as the Born charges had missed their sum rule) (98 atoms): 3,393 s on 16 vCPUs (AMD EPYC)."]}